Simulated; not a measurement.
{"material": "amorphous Ge₅₀Se₃₁Te₁₉", "family": "selector and phase-change alloys", "design": {"base": "Ge", "second": "Se", "second_percent": 31, "third": "Te", "third_percent": 19, "fourth": null, "fourth_percent": 0}, "nominal_atomic_percent": {"Ge": 50.0, "Se": 31.0, "Te": 19.0}, "method": "One cell of this glass, which learned potentials quenched from the melt and DFT then relaxed. One cell's values scatter about the glass's. The melts were cooled under a load, which was chosen to bring six trial glasses near their measured densities. So fast a quench leaves more disorder than a real glass has, and the composition may really crystallise or unmix. VASP then calculated the cells in r²SCAN+rVV10 at one k-point, without spin. A cell counts as relaxed if no force is over 0.15 eV/Å. A learned potential proposes how the ions follow a strain or a field, and directions in which it slides are pinned. That can leave one cell's modulus a fifth too high. The moduli are Voigt's averages, an upper bound. Neighbours are counted within 0.4 Å of the sum of their covalent radii but not across four-membered rings, and their means are over the atoms. The mean bond length averages each kind of bond's median. The formation energy is from the elements' crystals and molecules, whose runs had their own cutoff and k-meshes, with no correction. The electrons' responses are plain r²SCAN's. The spectrum is of independent electrons on a finer mesh, with the empty bands raised by HSE06's shift. Tauc's line is fitted where α is 100,000 to 400,000 per cm. The index is at 1550 nm, from that spectrum alone. The index leaves out the defects' absorption, below the Tauc gap or under 0.25 eV in r²SCAN. A nearly gapless cell's index can be a fifth from the others'.", "check_against_measurements": {"summary": "Against measurements on chalcogenide films and glasses, this method's mean error, and its root-mean-square error in a change, were: density 3% low and 4% (32 cases, and 1 with no value); Young's modulus 14% low and 20% (32 cases); index 7% high and 11% (18 cases); dielectric constant κ 4% high and 24% (8 cases, and 2 with no value); Tauc gap 22% low and 29% (27 cases). Over amorphous materials of all sorts, they were 1% high and 2% for 50 bond lengths, and 1% high and 13% for 53 coordination numbers. Between like materials the Tauc gap did no better than predicting no change. There were too few cases to judge dielectric constant κ. No formation energy or thermal conductivity was compared.", "properties": {"density": {"bar": "met", "least_change_taken_as_resolved": "10%"}, "Young's modulus": {"bar": "missed, with an error in a change of 20%, against a bar of 13% and 44% for predicting no change", "least_change_taken_as_resolved": "22%"}, "refractive index": {"bar": "missed, with an error in a change of 11%, against a bar of 3.5% and 22% for predicting no change", "least_change_taken_as_resolved": "13%"}, "mean bond length": {"bar": "missed, with an error in a change of 2.7% among films, against a bar of 2% and 22% for predicting no change", "least_change_taken_as_resolved": "4%"}, "mean coordination number": {"bar": "missed, with an error in a change of 13% (15% among films), against a bar of 10% and 69% for predicting no change", "least_change_taken_as_resolved": "17%"}}, "failed": {"Tauc gap, between like materials": "an error in a change of 29%, against a bar of 9% and 24% for predicting no change"}}, "atoms_in_the_cell": {"Ge": 50, "Se": 31, "Te": 19}, "density_g_per_cm3": 5.043, "youngs_modulus_gpa": 27.961, "mean_coordination": 3.0, "mean_bond_length_angstrom": 2.587, "formation_energy_ev_per_atom": -0.054, "static_dielectric_constant": 24.313, "refractive_index": 3.976, "tauc_gap_ev": 0.726, "bulk_modulus_gpa": 22.141, "shear_modulus_gpa": 10.842, "electronic_dielectric_constant": 12.92, "hse06_gap_between_levels_at_gamma_ev": 0.958, "failures": [], "structure_from_the_learned_potential": {"cubic_cell_side_angstrom": 14.077, "positions_angstrom": {"Ge": [[6.534, 13.144, 7.483], [5.788, 7.029, 11.714], [12.005, 3.041, 4.401], [9.451, 2.285, 11.402], [3.679, 4.949, 0.653], [4.561, 4.133, 7.604], [1.446, 3.986, 1.5], [1.588, 11.041, 1.86], [11.631, 13.509, 12.495], [1.244, 2.166, 9.016], [2.002, 3.642, 11.302], [12.212, 8.208, 3.102], [7.068, 5.65, 2.925], [3.699, 12.053, 1.078], [5.476, 9.039, 1.784], [10.232, 9.528, 5.835], [2.935, 0.662, 6.357], [6.641, 9.109, 6.11], [10.396, 2.357, 1.016], [7.737, 5.438, 12.433], [4.774, 13.139, 5.737], [12.512, 8.722, 11.251], [9.284, 5.314, 7.28], [4.119, 4.4, 4.376], [6.96, 1.099, 8.971], [6.549, 7.017, 9.04], [13.734, 7.046, 9.805], [10.759, 0.401, 8.485], [13.691, 11.001, 0.316], [9.332, 0.873, 5.26], [0.886, 10.533, 4.907], [0.575, 11.551, 7.691], [4.035, 10.326, 8.187], [11.802, 9.377, 0.922], [3.281, 8.19, 9.225], [12.479, 13.734, 2.612], [13.293, 11.553, 9.882], [9.961, 3.955, 9.52], [13.089, 5.145, 8.335], [12.966, 5.75, 3.074], [6.04, 12.036, 12.064], [5.884, 11.829, 2.416], [2.699, 13.377, 12.209], [13.323, 4.978, 12.99], [9.267, 12.275, 13.803], [5.237, 1.285, 13.736], [0.525, 3.483, 5.271], [7.954, 4.529, 5.087], [8.467, 12.748, 6.053], [7.729, 8.713, 0.595]], "Se": [[0.246, 6.082, 0.951], [13.489, 13.376, 0.135], [11.697, 0.714, 5.38], [1.04, 5.633, 4.259], [1.244, 12.645, 3.601], [11.455, 1.928, 12.779], [1.228, 4.32, 7.61], [8.545, 7.647, 7.704], [6.807, 12.849, 0.254], [5.684, 13.978, 3.733], [5.377, 3.953, 2.113], [11.185, 10.355, 10.146], [9.518, 10.274, 1.362], [8.855, 1.925, 7.393], [8.942, 2.73, 3.754], [11.571, 7.79, 13.237], [5.757, 7.527, 3.671], [0.767, 2.908, 13.279], [8.352, 10.828, 4.67], [12.356, 3.283, 9.566], [1.62, 8.989, 2.976], [2.63, 2.289, 4.495], [5.935, 3.169, 5.648], [10.283, 12.224, 7.487], [3.831, 11.131, 12.882], [3.011, 0.258, 0.565], [12.747, 2.199, 2.15], [7.812, 3.03, 12.967], [3.725, 1.741, 8.37], [4.915, 0.289, 11.458], [13.085, 13.812, 10.533]], "Te": [[4.06, 10.629, 5.488], [4.164, 7.458, 0.013], [12.237, 10.61, 4.197], [6.607, 10.761, 8.608], [8.841, 13.932, 10.61], [2.733, 12.359, 9.09], [9.914, 6.041, 11.093], [0.526, 10.236, 11.996], [7.514, 9.107, 12.128], [11.721, 6.143, 6.368], [9.769, 7.58, 3.952], [4.626, 7.149, 7.129], [9.771, 13.885, 1.866], [8.699, 6.214, 0.819], [0.424, 0.288, 6.792], [0.881, 8.499, 8.032], [1.358, 6.302, 11.625], [4.416, 3.824, 12.477], [6.663, 4.358, 9.274]]}}, "structure_relaxed_by_dft": {"cubic_cell_side_angstrom": 14.095, "positions_angstrom": {"Ge": [[6.509, 13.227, 7.574], [5.87, 6.981, 11.821], [11.983, 3.117, 4.356], [9.498, 2.34, 11.543], [3.726, 4.91, 0.526], [4.499, 4.177, 7.493], [1.513, 3.909, 1.397], [1.579, 11.082, 1.834], [11.583, 13.518, 12.555], [1.211, 1.997, 8.954], [2.006, 3.672, 11.201], [12.314, 8.259, 3.263], [7.102, 5.544, 2.895], [3.724, 12.026, 1.042], [5.61, 9.028, 1.729], [10.355, 9.68, 5.928], [2.991, 0.716, 6.293], [6.714, 9.181, 6.09], [10.413, 2.351, 1.089], [7.805, 5.454, 12.712], [4.868, 13.261, 5.681], [12.433, 8.603, 11.313], [9.095, 5.267, 7.407], [4.118, 4.384, 4.355], [6.974, 1.269, 8.939], [6.369, 7.261, 8.855], [13.732, 7.049, 9.771], [10.747, 0.478, 8.668], [13.661, 11.002, 0.351], [9.314, 0.878, 5.279], [0.946, 10.722, 4.907], [0.393, 11.367, 7.767], [3.941, 10.385, 8.096], [11.863, 9.288, 1.008], [3.256, 8.145, 8.985], [12.518, 13.821, 2.689], [13.146, 11.423, 9.963], [10.206, 3.846, 9.638], [13.08, 5.041, 8.446], [13.055, 5.778, 3.055], [6.017, 12.052, 12.01], [5.92, 11.864, 2.399], [2.664, 13.448, 12.199], [13.36, 5.003, 12.984], [9.298, 12.164, 13.805], [5.258, 1.273, 13.68], [0.455, 3.528, 5.291], [7.942, 4.463, 5.079], [8.508, 12.818, 6.198], [7.88, 8.672, 0.626]], "Se": [[0.353, 6.076, 0.972], [13.495, 13.382, 0.108], [11.705, 0.751, 5.289], [1.038, 5.681, 4.326], [1.299, 12.789, 3.502], [11.49, 1.897, 12.889], [1.183, 4.239, 7.641], [8.463, 7.723, 7.572], [6.831, 12.864, 0.204], [5.786, 14.054, 3.639], [5.424, 3.916, 2.041], [11.03, 10.247, 10.317], [9.587, 10.245, 1.467], [8.892, 2.02, 7.359], [8.857, 2.636, 3.681], [11.578, 7.672, 13.349], [5.896, 7.481, 3.582], [0.8, 2.911, 13.224], [8.445, 10.936, 4.765], [12.639, 3.428, 10.12], [1.62, 9.068, 3.054], [2.565, 2.322, 4.459], [5.912, 3.104, 5.592], [10.313, 12.303, 7.674], [3.784, 11.172, 12.831], [3.042, 0.234, 0.558], [12.808, 2.28, 2.109], [7.864, 3.034, 13.135], [3.76, 1.76, 8.335], [4.933, 0.249, 11.383], [12.943, 13.741, 10.465]], "Te": [[4.08, 10.774, 5.412], [4.229, 7.458, 14.045], [12.292, 10.791, 4.194], [6.53, 10.728, 8.576], [8.785, 14.046, 10.671], [2.532, 12.246, 9.193], [9.698, 6.063, 10.99], [0.43, 10.128, 12.044], [7.662, 9.042, 12.181], [11.644, 5.936, 6.465], [9.908, 7.615, 4.162], [4.51, 7.208, 6.79], [9.798, 13.844, 1.848], [8.941, 6.195, 1.034], [0.484, 0.296, 6.743], [0.793, 8.505, 7.872], [1.38, 6.346, 11.615], [4.441, 3.794, 12.349], [6.537, 4.532, 9.224]]}}, "run_times": ["melt and quench on a learned NEP in LAMMPS, and an anneal on PET-MAD-S 1.6, 6 runs (100 atoms): 806 to 1,210 s each on 4 vCPUs (AMD EPYC, Intel Xeon).", "r²SCAN+rVV10 relaxation in VASP, 6 runs (100 atoms): 446 to 2,370 s each on 16 vCPUs (AMD EPYC, Intel Xeon).", "r²SCAN response to a field in VASP, 3 runs (100 atoms): 1,545 to 2,605 s each on 16 vCPUs (AMD EPYC).", "r²SCAN+rVV10 force constants in VASP, 3 runs (100 atoms): 619 to 684 s each on 16 vCPUs (AMD EPYC, Intel Xeon).", "r²SCAN+rVV10 elastic constants in VASP, 6 runs (100 atoms): 684 to 1,253 s each on 16 vCPUs (AMD EPYC, Intel Xeon).", "HSE06 levels in VASP, 4 runs (100 atoms): 108 to 188 s each on 16 vCPUs (AMD EPYC, Intel Xeon).", "r²SCAN optical spectrum in VASP, 4 runs (100 atoms): 283 to 573 s each on 16 vCPUs (AMD EPYC, Intel Xeon).", "r²SCAN response to a field in VASP, with no result: 106 s on 16 vCPUs (AMD EPYC)."]}